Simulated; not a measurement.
{"formula": "UAl2", "space_group": "Fd-3m", "property": "surface energy and work function", "of": {"face": "(1 1 0)", "termination": "half a plane of Al, with UAl at 1.38 Å beneath it as cut"}, "method": {"name": "r²SCAN on a slab", "program": "dft"}, "notes": ["The cut leaves half of one plane on each side, and a face that ends in a whole plane can have very different values.", "The cut breaks 32.6 U–Al (3.23 Å), 14.0 Al–Al (2.75 Å) and 4.7 U–U (3.37 Å) bonds per nm², for the two new faces together.", "The slab is bare and stoichiometric. A learned potential (PET-OMat) chose its cut and starting positions, from which r²SCAN relaxed it, with its middle held.", "The values leave out spin–orbit coupling.", "The remaining notes are on the crystal's structure and ground state.", "A partly filled 5f shell has several states in r²SCAN, and a calculation can end in one that is up to 0.1 eV per atom above the lowest, with another gap and another ranking of the magnetic orders. In our tests, r²SCAN's volumes for metals with moments on uranium ran from 4% too small to 7% too large.", "DFT can miss strong correlation in the 5f bands of uranium, so the real states at the Fermi level may be quite different.", "r²SCAN can give a metal moments that are too large, or that the real one lacks, and can choose the wrong order."], "caution": "Some of these results are doubtful; see the notes after them.", "structure": {"origin_choice": 2, "cell": {"a": 7.791}, "sites": [["U", "8a", 0.125, 0.125, 0.125], ["Al", "16d", 0.5, 0.5, 0.5]], "relaxed_in": "r²SCAN", "starting_structure": "a calculated one from the Materials Project", "slab": {"atoms": 24, "thickness_A": 11.0, "surface_cell": {"a": 5.51, "b": 7.79, "gamma": 90.0}}}, "values": {"surface_energy_J_per_m2": null, "work_function_eV": null}, "ground_state": {"method": "r²SCAN", "program": "dft", "energy_above_hull_meV_per_atom": 0, "magnetic_order": "antiferromagnetic"}, "notes_on_the_results": {"notes": ["Those differ slightly, which adds to the error of any difference between the runs, and can by itself fail a check.", "The slab, or the cell that it's set against, may not have kept the crystal's state of spins and orbitals. So its figures are unreliable, and none is given as a value.", "The remaining notes are on the crystal's structure and ground state.", "The ground state's moments on uranium are the spins alone, without the orbital moments that spin–orbit coupling brings. The real moments on uranium, and their order, may be quite different, and in many such metals they vanish.", "Spin–orbit coupling takes the ground state's density of states at the Fermi level from 0.87 to 1.51 per eV per atom. So large a change may come from a sharp peak, and is then unreliable."], "on_the_method": {"known_error": "None applies, since it gives no value."}}, "run_times": {"this_property": ["The learned potential PET-OMat, first guess at the structure, which DFT may not use (6 atoms): 17 s on 4 vCPUs (Intel Xeon).", "The learned potential PET-OMat, screening and relaxations of candidate slabs, 3 runs (at most 96 atoms): from 49 s (1 face) to 2.3 min (7 faces) on 16 vCPUs, summing to 4.0 min.", "r²SCAN relaxation in a fixed cell, 3 runs (spin-polarised, cell with vacuum): from 2.3 min (18 atoms, 49 k-points, 4 steps) to 25 min (24 atoms, 35 k-points, 4 steps) on 16 vCPUs, summing to 35 min.", "r²SCAN relaxation in a fixed cell, 2 runs (spin-polarised, cell with vacuum): 25 min (24 atoms, 35 k-points, 4 steps) and 71 min (36 atoms, 28 k-points, 6 steps) on 32 vCPUs (AMD EPYC).", "r²SCAN single point, 4 runs (spin-polarised, cell with vacuum): from 2.5 min (18 atoms, 100 k-points) to 21 min (24 atoms, 70 k-points) on 16 vCPUs, summing to 41 min.", "r²SCAN single point (36 atoms, 50 k-points, spin-polarised, cell with vacuum): 72 min on 32 vCPUs (AMD EPYC).", "r²SCAN single point, 3 runs (6 atoms, spin-polarised): from 3.1 min (1,500 k-points) to 12 min (1,680 k-points) on 4 vCPUs (AMD EPYC), summing to 23 min.", "r²SCAN single point, 3 runs (spin-polarised): from 1.7 min (12 atoms, 833 k-points) to 4.7 min (36 atoms, 49 k-points, cell with vacuum) on 16 vCPUs (AMD EPYC), summing to 10 min.", "r²SCAN relaxation in a fixed cell (36 atoms, 25 k-points, spin-polarised, cell with vacuum, 9 steps): 5.4 min on 16 vCPUs (AMD EPYC).", "r²SCAN relaxation in a fixed cell, with its SCF unconverged, 3 runs (spin-polarised, cell with vacuum): from 8.7 min (24 atoms, 35 k-points) to 60 min (36 atoms, 28 k-points, 3 steps) on 16 vCPUs (Intel Xeon), summing to 88 min.", "r²SCAN single point, with its SCF unconverged (36 atoms, 50 k-points, spin-polarised, cell with vacuum): 23 min on 16 vCPUs (AMD EPYC).", "Together these used 146 vCPU-hours.", "These runs were for 6 cuts of its faces together."]}}